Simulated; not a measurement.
{"formula": "VNi4Pt4", "space_group": "I4/mmm", "property": "Bader charges", "method": {"name": "r²SCAN, with Bader's analysis of the density", "program": "our DFT code", "known_error": "In our tests on over 100 crystals, our DFT code's and VASP's mean charges of an element differed by 0.01 e in the median, and by about 0.3 e at most, in perchlorates, where our DFT code's match a calculation with all the electrons."}, "notes": ["A Bader charge is not an oxidation state: in a salt it's usually smaller, and in an alloy it also counts how the atoms share the space.", "Our own script averages the atoms' charges, and gives any maximum of the density on a bond between two like atoms of a non-metal or metalloid to those atoms.", "Electrons between the atoms, as in an electride, count as an atom's unless the density has a maximum there.", "The values leave out spin–orbit coupling.", "The remaining notes are on the crystal's structure and ground state.", "r²SCAN can give a metal moments that are too large, or that the real one lacks, and can choose the wrong order."], "values": {"mean_charges_e": {"V": 1.36, "Ni": 0.18, "Pt": -0.52}, "mean_basin_volumes_Å3": {"V": 8.6, "Ni": 10.4, "Pt": 16.6}}, "structure": {"cell": {"a": 7.867, "c": 3.765}, "sites": [["V", "2a", 0, 0, 0], ["Ni", "8h", 0.341, 0.341, 0], ["Pt", "8i", 0.3183, 0, 0]], "relaxed_in": "r²SCAN", "starting_structure": "a calculated one, made by putting other elements into a structure from the Materials Project or the Crystallography Open Database and relaxing it with the learned potential PET-OMat"}, "ground_state": {"method": "r²SCAN", "program": "our DFT code", "energy_above_hull_meV_per_atom": 5, "magnetic_order": "ferrimagnetic"}, "run_times": {"this_property": ["Our DFT code, r²SCAN single point with Bader charges (9 atoms, 1,029 k-points, spin-polarised): 40 s on 16 vCPUs (AMD EPYC)."]}}